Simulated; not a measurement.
{"formula": "LiPbPO4", "space_group": "Pna2_1", "property": "Bader charges", "method": {"name": "r²SCAN, with Bader's analysis of the density", "program": "our DFT code", "known_error": "In our tests on over 100 crystals, our DFT code's and VASP's mean charges of an element differed by 0.01 e in the median, and by about 0.3 e at most, in perchlorates, where our DFT code's match a calculation with all the electrons."}, "notes": ["Sites are numbered by element in the order of the structure's list, and are given only where an element's atoms differ by 0.05 e or more.", "A Bader charge is not an oxidation state: in a salt it's usually smaller, and in an alloy it also counts how the atoms share the space.", "Our own script averages the atoms' charges, and gives any maximum of the density on a bond between two like atoms of a non-metal or metalloid to those atoms.", "The values leave out spin–orbit coupling.", "The remaining notes are on the crystal's structure and ground state.", "The gap in r²SCAN is typically 20 to 30% too narrow, by our tests.", "With spin–orbit coupling a gap in r²SCAN is usually too narrow, so it needn't be nearer the real one than the gap without."], "caution": "The crystal's structure or ground state is in some doubt; see the notes after the results.", "structure": {"cell": {"a": 8.004, "b": 18.625, "c": 4.949}, "sites": [["Li", "4a", 0.01, 0.0567, 0.0025], ["Li", "4a", 0.1773, 0.6518, 0.5], ["Pb", "4a", 0.0306, 0.2281, 0.5367], ["Pb", "4a", 0.1752, 0.4463, 0.5552], ["P", "4a", 0.2111, 0.3205, 0.996], ["P", "4a", 0.2332, 0.0712, 0.4996], ["O", "4a", 0.053, 0.3529, 0.8617], ["O", "4a", 0.0845, 0.0328, 0.367], ["O", "4a", 0.1066, 0.5269, 0.9269], ["O", "4a", 0.1365, 0.8656, 0.4184], ["O", "4a", 0.1909, 0.3174, 0.3057], ["O", "4a", 0.2147, 0.0745, 0.8078], ["O", "4a", 0.2302, 0.243, 0.8833], ["O", "4a", 0.248, 0.6478, 0.8824]], "relaxed_in": "r²SCAN", "starting_structure": "a measured one from the Crystallography Open Database"}, "values": {"mean_charges_e": {"Li": 0.9, "Pb": 1.49, "P": 3.86, "O": -1.56}, "charges_of_unlike_sites_e": {"O1": -1.56, "O2": -1.61, "O3": -1.51, "O4": -1.59, "O5": -1.53, "O6": -1.61, "O7": -1.55, "O8": -1.56}, "mean_basin_volumes_Å3": {"Li": 3.0, "Pb": 22.7, "P": 2.8, "O": 15.9}}, "ground_state": {"method": "r²SCAN", "program": "our DFT code", "energy_above_hull_meV_per_atom": 0, "magnetic_order": "none"}, "notes_on_the_results": {"notes": ["The remaining notes are on the crystal's structure and ground state.", "The ground state's band edges weren't searched for again with spin–orbit coupling, so its gap with that may be too wide."]}, "run_times": {"this_property": ["Our DFT code, r²SCAN single point with Bader charges (56 atoms, 48 k-points): 65 s on 16 vCPUs (AMD EPYC)."]}}